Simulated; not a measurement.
{"formula": "VMoRh", "space_group": "P4/nmm", "property": "optical response and colour of a metal", "method": {"name": "r²SCAN", "program": "dft", "known_error": "In our tests on 21 metals, its reflectance near 633 nm missed the measured one by 4 percentage points in the median, but by 19 to 28 in copper, TiN and AuAl₂, and in an earlier test by 38 in VN."}, "notes": ["The spectrum is that of independent particles, without local fields or spin–orbit coupling. The free electrons' damping isn't calculated, but taken as 0.1 eV. The transitions between bands are smeared by 0.1 eV, and their lifetimes, which would smooth peaks and dips, are left out.", "A reflectance is a flat surface's at normal incidence, and the colour is that of its mirror reflection in daylight. They and ε are means over polarisations. The film is free-standing and has that mean ε, and the sunlight is AM1.5G. The sphere is far smaller than the wavelength, and a value for a range is a mean over photon energy.", "The lowest plasmon is taken as the first energy at which ε₁ rises through zero with an ε₂ under 2, or under 5 if that zero is sharp. The strongest peak of energy loss can lie far higher. Over 8 eV ε₁ often grazes zero, so the plasmon can be many eV wide, and another zero could have counted. Its energy hasn't been tested against measurement."], "structure": {"origin_choice": 2, "cell": {"a": 3.079, "c": 9.078}, "sites": [["V", "2c", 0.25, 0.25, 0.2376], ["Mo", "2c", 0.25, 0.25, 0.5833], ["Rh", "2c", 0.25, 0.25, 0.8956]], "relaxed_in": "r²SCAN", "starting_structure": "a calculated one from the Alexandria database"}, "values": {"unscreened_plasma_energy_of_free_electrons_eV": 4.58, "least_unscreened_plasma_energy_over_polarisations_eV": 3.13, "polarisation_of_plasmon_and_onset": "across c", "lowest_plasmon_eV": 11.89, "interband_onset_eV": null, "reflectance_percent": {"450 nm": 63, "550 nm": 64, "633 nm": 64, "650 nm": 64}, "permittivity_at_633_nm": {"ε1": 0.8, "ε2": 40}, "interband_ε2": {"0.5 eV": 77, "0.75 eV": 51, "1 eV": 68, "1.25 eV": 53, "1.5 eV": 49, "2 eV": 39, "3 eV": 26, "5 eV": 14}, "colour_CIELAB": {"L*": 84, "a*": -1, "b*": 0, "C*": 1}, "sunlight_absorbed_by_an_opaque_piece_percent": 34, "daylight_through_a_10_nm_film_percent": 10, "width_of_hyperbolic_range_eV": 0.0, "absorption_of_a_small_sphere_in_water_um2_per_um3": {"400 to 700 nm": 8.0, "700 to 1350 nm": 2.7}, "mean_interband_ε2_from_800_to_2500_nm": 58}, "ground_state": {"method": "r²SCAN", "program": "dft", "energy_above_hull_meV_per_atom": 48, "magnetic_order": "none"}, "notes_on_the_results": {"notes": ["The free electrons' plasma energy is 4.58 eV (5.2 across c and 3.1 along c). The plasmon is given for light polarised across c, where the crystal conducts best. That polarisation's ε₁ first rises through zero at 0.77 eV, but with an ε₂ of 62 that is too damped to count as a plasmon. The lowest zero that is sharp, or has little loss, is the plasmon at 11.89 eV.", "Up to 8 eV, the mean ε₂ of the transitions between bands has a local peak of 68 at 1.0 eV. For light polarised across c, the ε₂ of the transitions between bands is already over 1 at 0.3 eV, the lowest energy that is looked at, so no onset is given. A clear window, in which it stays under 1 just above the plasmon, is looked for only where the plasmon lies under 5 eV.", "At 633 nm, by axis, ε is −2.1 + 42i across c and 6.6 + 35i along c. Depending on the polarisation, it reflects 66% across c and 60% along c, a contrast of 6 points.", "The absorption of a small sphere of it in water has no strong, clear peak between 0.5 and 5 eV, but rises to 33 μm² per μm³ by 5 eV. The sphere's plasmon needs ε₁ near −3.5 and a small ε₂.", "From 1.46 eV to 2.51 eV, ε₁ is negative for one polarisation and positive for another, and that is the widest of several such stretches. But to count as hyperbolic it has to be larger in size than ε₂ in both, and no such range is 0.05 eV wide. Within that stretch it comes nearest at 2.39 eV, where ε is −7.2 + 35i across c and 8.8 + 41i along c."]}, "run_times": {"this_property": ["r²SCAN single point with independent-particle optics (6 atoms, 726 k-points, 363-point k-mesh for the optics, 104 bands, k·p interpolation between the k-points): 75 s on 4 vCPUs (AMD EPYC)."]}}